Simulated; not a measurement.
{"formula": "BaPt2Ge2", "space_group": "C2/m", "property": "optical response and colour of a metal", "method": {"name": "r²SCAN", "program": "dft", "known_error": "In our tests on 21 metals, its reflectance near 633 nm missed the measured one by 4 percentage points in the median, but by 19 to 28 in copper, TiN and AuAl₂, and in an earlier test by 38 in VN."}, "notes": ["The spectrum is that of independent particles, without local fields or spin–orbit coupling. The free electrons' damping isn't calculated, but taken as 0.1 eV. The transitions between bands are smeared by 0.1 eV, and their lifetimes, which would smooth peaks and dips, are left out.", "A reflectance is a flat surface's at normal incidence, and the colour is that of its mirror reflection in daylight. They and ε are means over polarisations. The film is free-standing and has that mean ε, and the sunlight is AM1.5G. The sphere is far smaller than the wavelength, and a value for a range is a mean over photon energy.", "The lowest plasmon is taken as the first energy at which ε₁ rises through zero with an ε₂ under 2, or under 5 if that zero is sharp. The strongest peak of energy loss can lie far higher. Over 8 eV ε₁ often grazes zero, so the plasmon can be many eV wide, and another zero could have counted. Its energy hasn't been tested against measurement."], "structure": {"cell": {"a": 5.712, "b": 7.078, "c": 6.228, "beta": 113.08}, "sites": [["Ba", "2a", 0, 0, 0], ["Pt", "4h", 0, 0.2089, 0.5], ["Ge", "4i", 0.3781, 0, 0.6695]], "relaxed_in": "r²SCAN", "starting_structure": "a calculated one from the Alexandria database"}, "values": {"unscreened_plasma_energy_of_free_electrons_eV": 3.0, "least_unscreened_plasma_energy_over_polarisations_eV": 2.82, "polarisation_of_plasmon_and_onset": "none, as they are those of the mean ε", "lowest_plasmon_eV": 12.24, "interband_onset_eV": null, "reflectance_percent": {"450 nm": 40, "550 nm": 49, "633 nm": 47, "650 nm": 47}, "permittivity_at_633_nm": {"ε1": 4.7, "ε2": 19}, "interband_ε2": {"0.5 eV": 12, "0.75 eV": 12, "1 eV": 14, "1.25 eV": 15, "1.5 eV": 17, "2 eV": 18, "3 eV": 10, "5 eV": 6.2}, "colour_CIELAB": {"L*": 74, "a*": -3, "b*": 8, "C*": 9}, "sunlight_absorbed_by_an_opaque_piece_percent": 54, "daylight_through_a_10_nm_film_percent": 28, "width_of_hyperbolic_range_eV": 0.0, "absorption_of_a_small_sphere_in_water_um2_per_um3": {"400 to 700 nm": 17, "700 to 1350 nm": 5.5}, "mean_interband_ε2_from_800_to_2500_nm": 14}, "ground_state": {"method": "r²SCAN", "program": "dft", "energy_above_hull_meV_per_atom": 24, "magnetic_order": "none"}, "notes_on_the_results": {"notes": ["The free electrons' plasma energy is 3.00 eV (3.1 at 34° from c, 3.1 along b and 2.8 at 11° from a). The mean ε₁ first rises through zero at 0.63 eV, but with an ε₂ of 15 that is too damped to count as a plasmon. The lowest zero that is sharp, or has little loss, is the plasmon at 12.24 eV.", "Up to 8 eV, the mean ε₂ of the transitions between bands has a local peak of 20 at 1.8 eV. It is already over 1 at 0.3 eV, the lowest energy that is looked at, so no onset is given. A clear window, in which it stays under 1 just above the plasmon, is looked for only where the plasmon lies under 5 eV.", "At 633 nm, by axis, ε is 2.3 + 27i along b, 3.1 + 12i at 46° from c and 8.7 + 17i at 23° from a. Depending on the polarisation, the reflectance runs from 36 to 57%, a contrast of 22 points by the unrounded values.", "The absorption of a small sphere of it in water has no strong, clear peak between 0.5 and 5 eV, but rises to 62 μm² per μm³ by 5 eV. The sphere's plasmon needs ε₁ near −3.5 and a small ε₂.", "From 3.33 eV to 8 eV, the highest that is looked at, ε₁ is negative for one polarisation and positive for another, and that is the widest of several such stretches. But to count as hyperbolic it has to be larger in size than ε₂ in both, and no such range is 0.05 eV wide. Within that stretch it comes nearest at 4.88 eV, where ε is −2.1 + 7.0i along b and 2.9 + 5.4i perpendicular to the ab plane.", "The remaining notes are on the crystal's structure and ground state.", "The crystal lies 24 meV per atom above another structure of this formula, one from OQMD in space group C2/c."]}, "run_times": {"this_property": ["r²SCAN single point with independent-particle optics (5 atoms, 504 k-points, 252-point k-mesh for the optics, 88 bands, k·p interpolation between the k-points): 1.8 min on 4 vCPUs (Intel Xeon)."]}}